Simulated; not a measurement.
{"formula": "Rb2Na2SI2", "space_group": "I4/mmm", "property": "orbital make-up of the electronic states", "method": {"name": "r²SCAN+rVV10, with Löwdin's projections of the states", "program": "our DFT code", "known_error": "In our tests on 61 crystals, our DFT code and VASP agreed within 0.05 eV on a centre and 1 point on a share nine times in ten, but another choice of orbitals often changes a share by 10 to 60% of itself, and typically moves a centre by 0.1 eV, or by 0.3 for an early metal's d and 0.7 for a metal's p."}, "notes": ["Our DFT code projects the states on free atoms' orbitals, made orthogonal by Löwdin's method, and our own script averages over energy, so counts and shares are approximate.", "A shell's centre is the mean energy of the middle 80% of its filled states, over all its element's atoms, and its marks are the means around their 10% and 90% points. Its count includes its share of the bonds, so a formally empty shell has one too.", "Energies are from the valence-band top, and states are counted down to −17 eV. A shell may have gaps between its marks, so its centre is a mean and needn't be a level. Weight in a distant band can pull a mark far out, and the centre too.", "The shares of the highest filled and the lowest empty state are means over any states that are degenerate with them. Those within 0.3 eV can differ, since a flatter band nearby can outweigh that state.", "These states are calculated without spin–orbit coupling, which would split I 5p and Rb 4p.", "The remaining notes are on the crystal's structure and ground state.", "The gap in r²SCAN+rVV10 is typically 20 to 30% too narrow, by our tests."], "caution": "Some of these results are doubtful; see the notes after them.", "structure": {"cell": {"a": 5.257, "c": 18.979}, "sites": [["Rb", "4e", 0, 0, 0.1665], ["Na", "4c", 0, 0.5, 0], ["S", "2a", 0, 0, 0], ["I", "4e", 0, 0, 0.3615]], "relaxed_in": "r²SCAN+rVV10", "starting_structure": "a calculated one from the Alexandria database"}, "values": {"filled_shells": {"Rb 4p": {"electrons_per_atom": 6.0, "centre_eV": -10.72, "lower_mark_eV": -10.9, "upper_mark_eV": -10.5}, "S 3p": {"electrons_per_atom": 5.4, "centre_eV": -0.31, "lower_mark_eV": -0.8, "upper_mark_eV": 0.0}, "I 5p": {"electrons_per_atom": 5.7, "centre_eV": -2.02, "lower_mark_eV": -2.3, "upper_mark_eV": -1.7}}, "shares_within_0.3_eV_of_the_valence_band_top_percent": {"S 3p": 90, "I 5p": 4, "the rest": 6}, "shares_within_0.3_eV_of_the_conduction_band_bottom_percent": {"I 5p": 2, "S 3p": 1, "the rest": 96}, "shares_of_the_highest_filled_state_percent": {"S 3p": 86, "I 5p": 8, "the rest": 6}, "shares_of_the_lowest_empty_state_percent": {"the rest": 100}}, "ground_state": {"method": "r²SCAN+rVV10", "program": "our DFT code", "energy_above_hull_meV_per_atom": 76, "magnetic_order": "none"}, "notes_on_the_results": {"notes": ["The highest energy at which Rb 4p holds most of the states is −10.56 eV, and the next band begins 0.70 eV above that.", "The rest of the states lies in shells that aren't named, such as most elements' outer s, or in no orbital, as between the atoms. At the conduction-band bottom it is so large that the named shells are a poor description. Most metals' empty p shells aren't projected on, so their neighbours' counts and shares take in part of that weight."]}, "run_times": {"this_property": ["Our DFT code, r²SCAN+rVV10 single point with density of states (7 atoms, 5×5×5 k-mesh, 11×11×11 k-mesh for the density of states): 26 s on 16 vCPUs (Intel Xeon)."]}}